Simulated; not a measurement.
{"formula": "Hg2CdS3", "space_group": "Cc", "property": "second-order optical susceptibility", "method": {"name": "r²SCAN perturbation theory to third order, for the electrons at low frequency with the ions held, on the structure from r²SCAN+rVV10", "program": "The DFT code, with our own scripts for the figures over directions", "known_error": "The error of these figures isn't known, since our tests against measurement counted no such run."}, "notes": ["The response has local fields but no excitons, and keeps r²SCAN's own gap, which is about 0.4 eV on its k-mesh, though a mesh can miss the band edges.", "The values leave out spin–orbit coupling."], "caution": "Some of these results are doubtful; see the notes after them.", "structure": {"cell": {"a": 7.2, "b": 12.468, "c": 7.207, "beta": 109.52}, "sites": [["Hg", "4a", 0.0004, 0.0831, -0.0008], ["Hg", "4a", 0, 0.2507, 0.5], ["Cd", "4a", 0.4993, 0.0834, 0.4988], ["S", "4a", 0.3727, 0.4163, 0.1234], ["S", "4a", 0.3766, 0.0818, 0.1264], ["S", "4a", 0.3762, 0.249, 0.624]], "relaxed_in": "r²SCAN+rVV10", "starting_structure": "a calculated one from the Alexandria database"}, "values": {"powder_d_pm_per_V": null, "largest_d_with_pump_and_harmonic_polarised_alike_pm_per_V": null}, "ground_state": {"method": "r²SCAN+rVV10", "program": "dft", "energy_above_hull_meV_per_atom": 32, "magnetic_order": "none"}, "notes_on_the_results": {"notes": ["This run failed a check, so its figures are only in these notes, as calculated, and aren't given as values. In r²SCAN+rVV10 the least direct gap is only 0.33 eV, under our limit of 0.7 eV, below which a response of third order depends strongly on the gap, and may not be converged.", "d = χ⁽²⁾/2 in pm/V, with x along a, y along b and z normal to both: d₃₃ = −123, d₁₁ = +88.7, d₁₂ = −87.6, d₃₂ = +65.1, d₃₁ = +63.3, d₁₃ = +1.68, and symmetry gives the rest.", "Kurtz and Perry's root mean square over orientations, as for a powder, is 91.8 pm/V. With the pump and its harmonic polarised alike, d reaches 127 pm/V, at θ = 70° from z and φ = 0° from x.", "The electrons' refractive index at low frequency is 2.923 for light polarised along b; 2.925 at θ = 65° from z and φ = 0° from x; 2.934 at θ = 25° from z and φ = 180° from x (x lies along a, and z is normal to a and b). Miller's ratio, the powder's d over the cube of the mean susceptibility of 7.57, is 0.211 pm/V. The run bounds its own numerical error at 0.30 pm/V in an entry of d.", "The remaining notes are on the crystal's structure and ground state.", "In r²SCAN+rVV10, a gap as narrow as this crystal's is often half the real one, or less."]}, "run_times": {"this_property": ["r²SCAN DFPT Raman tensors and χ⁽²⁾ with their ground state (12 atoms, 4×4×4 k-mesh, 8×8×8 k-mesh for the density and further k-points of its own for the field's response): 26 min on 16 vCPUs (AMD EPYC)."]}}